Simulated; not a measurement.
{"formula": "AgCuIn2S4", "space_group": "I-42m", "property": "point defect", "of": {"defect": "In on Cu's site"}, "method": {"name": "r²SCAN supercell at one k-point, searched from several starting structures in PBEsol, corrected for its size, and set against HSE06's band edges", "program": "VASP 6.6.1, with our DFT code for the band edges and the permittivity, and pydefect 0.10.1 for the correction"}, "notes": ["Only the nearest neighbours are listed, so longer bonds may be left out.", "The remaining notes are on the crystal's structure and ground state.", "r²SCAN puts Cu's and Ag's filled d levels too high, so such a compound's gap is typically 0.6 to 1.1 eV too narrow, and can close."], "caution": "Some of these results are doubtful; see the notes after them.", "values": {"host_band_gap_eV": 1.08, "stable_charges": [2, 1, 0], "further_charges_may_be_stable": true, "transition_levels": [{"charges": "+2/+1", "above_valence_band_eV": 1.02, "below_conduction_band_eV": 0.06, "kind": "shallow donor"}, {"charges": "+1/0", "above_valence_band_eV": 1.07, "below_conduction_band_eV": 0.01, "kind": "shallow donor"}], "formation_energy_with_fermi_level_at_valence_band_top_eV": {"+2": -0.62, "+1": 0.41, "0": 1.47}, "formation_energy_with_fermi_level_in_mid_gap_eV": 0.46, "growth_for_these_energies": {"favours_the_defect": "most", "chemical_potentials_from_elements_at_0_K_eV": {"In": -0.93, "Cu": -0.26}, "in_equilibrium_with": ["the phases into which the crystal would decompose, in its place", "elemental Ag", "solid AgInS₂ from the Materials Project", "solid CuInS₂ from the Materials Project", "solid AgIn₅S₈ from the Materials Project"]}, "opposite_growth": {"chemical_potentials_from_elements_at_0_K_eV": {"In": -1.53, "Cu": -0.26}, "in_equilibrium_with": ["the phases into which the crystal would decompose, in its place", "solid CuInS₂ from the Materials Project", "solid Cu₂InS₃ from Alexandria"], "adds_to_formation_energy_eV": 0.6}}, "structure": {"cell": {"a": 5.681, "c": 11.296}, "sites": [["Ag", "2a", 0, 0, 0], ["Cu", "2b", 0, 0, 0.5], ["In", "4d", 0, 0.5, 0.25], ["S", "8i", 0.2316, 0.2316, 0.3803]], "relaxed_in": "r²SCAN", "starting_structure": "a calculated one from the Alexandria database"}, "ground_state": {"method": "r²SCAN", "program": "our DFT code", "energy_above_hull_meV_per_atom": 6, "magnetic_order": "none"}, "notes_on_the_results": {"notes": ["Charges from +2 to 0 were calculated, in a supercell of 48 atoms whose images lie 10.6 Å apart. There, at one mean-value k-point, away from Γ, VASP relaxed ten defect structures with PBEsol, and then, with r²SCAN, the best at each charge that the defect held. A relaxation stops, often at its first step in the second functional, once it is predicted to gain under 4 meV more in the first or 8 meV in the second, and that gain is counted. One that runs out of steps may have up to 50 meV left. The size correction (after Kumagai and Oba) uses a static permittivity of 9.9 to 11.2 by axis, from our DFT code's perturbation theory with r²SCAN. That functional gives this crystal a direct gap of only 0.31 eV, so the permittivity is a rough one, from a coarse k-mesh that avoids the points of high symmetry.", "Aligned by the mean electrostatic potential, HSE06's valence-band top lies 0.63 eV below r²SCAN's, and its conduction-band bottom 0.13 eV above r²SCAN's, whose gap is 0.32 eV with the supercell's settings. Unless it is said below, a deep level stays put while those edges move, so its depth changes by that edge's shift.", "The level (+2/+1) is shallow: no deeper state of its electron was found by a search that began in PBEsol, and a hydrogen-like model with a calculated band mass of 0.12 free-electron masses binds it by roughly 0.058 eV. The level (+1/0) is shallow: no deeper state of its electron was found by a search that began in PBEsol, and a hydrogen-like model with a calculated band mass of 0.12 free-electron masses binds it by roughly 0.014 eV.", "At a charge of +2, it has 4 S at 2.48 Å, where Cu had 4 S at 2.30 Å.", "These energies put the crystal 6 meV per atom above its competing phases of other formulas, which is within the functional's error, so it is taken as level with them, which narrows the chemical potentials' range or fixes them.", "No run was made at a negative charge, since the search stops where PBEsol shows no level of the defect's own for more electrons, so such a state isn't ruled out.", "With the Fermi level less than 0.31 eV above the valence-band top its energy is below zero, so it would form until it had pushed the Fermi level back."], "on_the_method": {"known_error": "This sort of defect wasn't checked systematically, but donors' levels deeper than 0.1 eV were 0.4 eV from measured ones on average, and anion vacancies' 0.6 eV; formation energies were 0.5 eV off for Schottky and Frenkel pairs, nearly all in halides, and a like calculation of neutral oxygen vacancies was 0.8 eV off."}}, "run_times": {"this_property": ["Our DFT code, r²SCAN single point (8 atoms, 75 k-points): 7 s on 4 vCPUs (AMD EPYC).", "Our DFT code, HSE06 single point (8 atoms, 75 k-points): 29 s on 16 vCPUs (AMD EPYC).", "Our DFT code, r²SCAN single point with band energies (8 atoms, 5×5×5 k-mesh, bands at 4 k-points): 8 s on 4 vCPUs (AMD EPYC).", "Our DFT code, r²SCAN DFPT permittivity and Born charges with their ground state (8 atoms, 75 k-points): 9.4 min on 4 vCPUs (AMD EPYC).", "Our DFT code, r²SCAN DFPT Γ-point phonons with their ground state (8 atoms, 75 k-points): 7.6 min on 16 vCPUs (AMD EPYC).", "pydefect, finite-size charge corrections, 8 runs: 1 to 4 s each on 4 vCPUs (AMD EPYC), summing to 19 s.", "Its runs, timed or not, include those on the perfect crystal, and any on an element, but not those behind its hull of competing phases."]}}